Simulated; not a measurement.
{"formula": "La2Au3Al4Sb", "space_group": "P-4m2", "property": "orbital make-up of the electronic states", "method": {"name": "r²SCAN, with Löwdin's projections of the states", "program": "our DFT code", "known_error": "In our tests on 61 crystals, our DFT code and VASP agreed within 0.05 eV on a centre and 1 point on a share nine times in ten, but another choice of orbitals often changes a share by 10 to 60% of itself, and typically moves a centre by 0.1 eV, or by 0.3 for an early metal's d and 0.7 for a metal's p."}, "notes": ["Our DFT code projects the states on free atoms' orbitals, made orthogonal by Löwdin's method, and our own script averages over energy, so counts and shares are approximate.", "A shell's centre is the mean energy of the middle 80% of its filled states, over all its element's atoms, and its marks are the means around their 10% and 90% points. Its count includes its share of the bonds, so a formally empty shell has one too.", "Energies are from the Fermi level, and states are counted down to −12 eV, or −17 for La 5d, Al 3p, Sb 5s and Sb 5p. A shell may have gaps between its marks, so its centre is a mean and needn't be a level. Weight in a distant band can pull a mark far out, and the centre too.", "Densities of states are of both spins, and are converged to about 5%, except beside narrow peaks and in dips. Those at the Fermi level are averaged over about 0.1 eV, so beside a steep edge they take in its tail.", "The rest of the states lies in shells that aren't named, such as most elements' outer s, or in no orbital, as between the atoms. Most metals' empty p shells aren't projected on, so their neighbours' counts and shares take in part of that weight.", "The d shell of La is wide enough to take in part of the neighbours' states, so its weight in the filled states and at the Fermi level can be too high.", "The f shell of La is empty in the free atom, so its count is mixed in from other states, and its weight in the filled states and at the Fermi level depends much on the projection.", "These states are calculated without spin–orbit coupling, which would split Au 5d and Sb 5p."], "structure": {"cell": {"a": 4.522, "c": 10.535}, "sites": [["La", "2g", 0, 0.5, 0.256], ["Au", "1a", 0, 0, 0], ["Au", "2g", 0, 0.5, 0.6225], ["Al", "1c", 0.5, 0.5, 0.5], ["Al", "1d", 0, 0, 0.5], ["Al", "2g", 0, 0.5, 0.856], ["Sb", "1b", 0.5, 0.5, 0]], "relaxed_in": "r²SCAN", "starting_structure": "a calculated one from the Alexandria database"}, "values": {"filled_shells": {"La 5d": {"electrons_per_atom": 2.3, "centre_eV": -2.35, "lower_mark_eV": -6.7, "upper_mark_eV": -0.4}, "La 4f": {"electrons_per_atom": 0.2, "centre_eV": -1.88, "lower_mark_eV": -5.7, "upper_mark_eV": -0.2}, "Au 5d": {"electrons_per_atom": 9.5, "centre_eV": -5.5, "lower_mark_eV": -6.5, "upper_mark_eV": -4.2}, "Al 3p": {"electrons_per_atom": 2.2, "centre_eV": -3.33, "lower_mark_eV": -7.6, "upper_mark_eV": -0.6}, "Sb 5s": {"electrons_per_atom": 1.5, "centre_eV": -10.18, "lower_mark_eV": -11.7, "upper_mark_eV": -3.4}, "Sb 5p": {"electrons_per_atom": 3.4, "centre_eV": -4.29, "lower_mark_eV": -7.5, "upper_mark_eV": -1.3}}, "states_at_the_fermi_level_per_eV_per_atom": 0.37, "mean_states_per_eV_per_atom_in_ranges_from_the_fermi_level": {"−1.5 to 0 eV": 0.48, "−0.3 to 0 eV": 0.37, "0 to 0.3 eV": 0.3, "0 to 1.5 eV": 0.4}, "shares_at_the_fermi_level_percent": {"La 5d": 33, "Al 3p": 30, "Au 5d": 6, "Sb 5p": 6, "La 4f": 6, "Sb 5s": 2, "the rest": 18}, "states_at_the_fermi_level_per_eV_per_atom_of_its_element": {"La 5d": 0.61, "La 4f": 0.1, "Au 5d": 0.074, "Al 3p": 0.27, "Sb 5s": 0.059, "Sb 5p": 0.21}}, "ground_state": {"method": "r²SCAN", "program": "our DFT code", "energy_above_hull_meV_per_atom": 115, "magnetic_order": "none"}, "notes_on_the_results": {"notes": ["Within 1.5 eV of the Fermi level the density of states, per eV and atom and averaged over about 0.1 eV, is highest (1.15) at the upper end of that range. Within 1.5 eV of the Fermi level it is lowest (0.22) at +0.50 eV."]}, "run_times": {"this_property": ["Our DFT code, r²SCAN single point with density of states (10 atoms, 256 k-points, 1,575-point k-mesh for the density of states): 43 s on 16 vCPUs (Intel Xeon)."]}}